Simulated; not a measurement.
{"formula": "CuMg4O5", "space_group": "I4/mmm", "property": "optical response and colour of a metal", "method": {"name": "r²SCAN+U (U = 3 eV on Cu)", "program": "dft", "known_error": "In our tests on 21 metals, its reflectance near 633 nm missed the measured one by 4 percentage points in the median, but by 19 to 28 in copper, TiN and AuAl₂, and in an earlier test by 38 in VN."}, "notes": ["The spectrum is that of independent particles, without local fields or spin–orbit coupling. The free electrons' damping isn't calculated, but taken as 0.1 eV. The transitions between bands are smeared by 0.1 eV, and their lifetimes, which would smooth peaks and dips, are left out.", "A reflectance is a flat surface's at normal incidence, and the colour is that of its mirror reflection in daylight. They and ε are means over polarisations. The film is free-standing and has that mean ε, and the sunlight is AM1.5G. The sphere is far smaller than the wavelength, and a value for a range is a mean over photon energy.", "These are the figures of the magnetic order that is given, and can change much with that order. The plasma energy and colour can be far off if the moments are false.", "The remaining notes are on the crystal's structure and ground state.", "r²SCAN+U can choose the wrong magnetic order, or give one to a crystal that really has none."], "caution": "Some of these results are doubtful; see the notes after them.", "structure": {"cell": {"a": 3.007, "c": 20.64}, "sites": [["Cu", "2a", 0, 0, 0], ["Mg", "4e", 0, 0, 0.1996], ["Mg", "4e", 0, 0, 0.4028], ["O", "2b", 0, 0, 0.5], ["O", "4e", 0, 0, 0.0987], ["O", "4e", 0, 0, 0.3007]], "relaxed_in": "r²SCAN+U (U = 3 eV on Cu)", "starting_structure": "a calculated one from the Materials Project"}, "values": {"unscreened_plasma_energy_of_free_electrons_eV": null, "polarisation_of_plasmon_and_onset": "none, as they are those of the mean ε", "lowest_plasmon_eV": null, "interband_onset_eV": 1.5, "reflectance_percent": {"450 nm": 7, "550 nm": 8, "633 nm": 9, "650 nm": 9}, "permittivity_at_633_nm": {"ε1": 2.7, "ε2": 0.94}, "interband_ε2": {"0.5 eV": 0.0, "0.75 eV": 0.18, "1 eV": 0.88, "1.25 eV": 0.93, "1.5 eV": 1.0, "2 eV": 0.84, "3 eV": 0.36, "5 eV": 0.75}, "colour_CIELAB": {"L*": 34, "a*": 0, "b*": 2, "C*": 2}, "sunlight_absorbed_by_an_opaque_piece_percent": 89, "daylight_through_a_10_nm_film_percent": 92, "width_of_hyperbolic_range_eV": 0.38, "absorption_of_a_small_sphere_in_water_um2_per_um3": {"400 to 700 nm": 4.1, "700 to 1350 nm": 4.1}, "mean_interband_ε2_from_800_to_2500_nm": 0.64}, "ground_state": {"method": "r²SCAN+U", "program": "dft", "energy_above_hull_meV_per_atom": 42, "magnetic_order": "ferromagnetic", "kind_of_order_is_decided_in_this_method": false}, "notes_on_the_results": {"notes": ["In this method it is a semimetal, whose few free carriers depend on how the Fermi level is smeared. Their plasma energy comes out about 1.4 eV (1.7 across c and 0.1 along c), which is too rough to count as a value, and the plasmon gets none either.", "Up to 8 eV, the mean ε₂ of the transitions between bands has local peaks of 1.2 at 1.8 eV, 0.73 at 3.6 eV, 1.2 at 4.3 eV and 1.4 at 6.9 eV. It first reaches 1 at 1.50 eV.", "At 633 nm, depending on the polarisation, it reflects 7% across c and 11% along c, a contrast of 4 points.", "Between 0.5 and 5 eV, a small sphere of it in water absorbs with its most prominent peak at 0.59 eV, where its cross-section for each volume is 30 μm² per μm³ and ε is −3.2 + 1.3i for the polarisation that absorbs most. The sphere's plasmon needs ε₁ near −3.5 and a small ε₂.", "From 0.3 eV, the lowest energy that is looked at, to 0.68 eV the crystal is hyperbolic: ε₁ is negative for one polarisation and positive for another, and in both larger in size than ε₂. The loss matters least at 0.45 eV, where ε is −8.7 + 2.9i across c and 3.7 + 0.01i along c. Its upper end is set by the negative ε₁, and just beyond it ε is −0.89 + 0.91i across c.", "The remaining notes are on the crystal's structure and ground state.", "Another structure of this formula, one from the Materials Project in space group C2/m, lies 15 meV per atom below the crystal.", "The magnetic order is undecided, since the lowest states are too close to rank with confidence.", "The Cu ions lie on a symmetry axis and, by a rough count from the net moment, may have their d level partly filled, and no run started from a Jahn–Teller distortion that alternates from ion to ion. So r²SCAN+U could have missed a gap that needs such a distortion, or an order of the orbitals or charges.", "The crystal comes out as a metal with its U, which suits insulators: a U favours moments, and an order of charges or orbitals that would open a gap can be missed."]}, "run_times": {"this_property": ["r²SCAN+U single point with independent-particle optics (10 atoms, 1,152 k-points, 33 empty bands, spin-polarised): 2.2 min on 16 vCPUs (AMD EPYC)."]}}